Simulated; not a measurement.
{"property": "core-level binding energies and their shifts (XPS)", "surface": "bare Ru(0001)", "species": "SiH3 (silyl radical), after a reaction on the surface. It is split into SiH (bonded to the surface's Ru) and 2 × H (bonded to the surface's Ru). Within the adsorbate 2 Si–H bonds opened.", "structure_from": "r²SCAN+rVV10 in our DFT code relaxed it, after a search with a learned potential. That search was for the whole adsorbate and met this product on the way, so other products may lie lower, and the barrier to it wasn't calculated. In that functional it lies at -4.73 eV from the clean slab and the free adsorbate.", "series": ["Core levels of the products of the adsorption of SiHx on bare Ru(0001), changing the number of H", "Core levels of the products of the adsorption of SiH3 on the close-packed faces of bare metals, changing the metal", "Core levels of the products of the adsorption of SiH3 on the metals, nitrides and oxides that meet in selective deposition, changing the surface", "Core levels of the products of the adsorption of SiH3 on Ru(0001), changing how the surface is ended"], "slab": "The slab was cut from the bulk crystal, with 4 atomic layers. The lowest 2 are held at the bulk's places. Here its cell has 64 Ru, Si and 3 H in all, on 1.01 nm², which makes 0.99 of the added species per nm².", "definition": "A binding energy is the energy that takes one electron out of that atom's core shell, with the other electrons relaxed and the nuclei held, as in the main line of an X-ray photoelectron spectrum (XPS). It counts from the Fermi level. For a shift from a gas, the clean face's work function is added. A shift is this line less the other, so that a positive one is a higher binding energy. Its initial-state part is the change in the depth of the shell's Kohn–Sham level without a hole, and its final-state part is the rest, which is negative where the hole is better screened. Satellites, multiplets and vibrations are left out.", "method": "Plane-wave PAW DFT in VASP 6.6.1, in r²SCAN, RPBE and PBEsol, all on that one structure, with a cutoff of 450 eV, real-space projectors, Gaussian smearing of 0.15 eV, a shifted 3×3 mesh, and the Coulomb kernel cut off across the vacuum. The PAW files are Ru, Si_GW and H. Each energy is the difference of two self-consistent total energies, with and without the hole (ΔSCF). The hole is spherical and has no spin, and the rest of the core is frozen. The runs have no spin. The electron goes to the Fermi level. Our own classical correction, for a charge and its mirror image with the calculated dipole, takes out the repulsion of the hole's periodic images. Charges are Bader's, from critic2, and count the hole's own. They're only a rough guide to a shift, since a hole makes its atom's basin swell, and the border between two atoms of one element moves easily. So a species' gain of Bader electrons overstates what the hole draws from the slab, most of all where its atom is bonded to the surface. A bond here is a distance within about 0.4 Å of the sum of two covalent radii. For H that is 0.3 Å, so a line's fragment may be named without an H that bridges to the surface.", "scale": "The calculation gives only differences, so each functional is made to match one measured line of each element, which no shift depends on: Si 2p3/2 at 107.1 eV in SiH4 gas (our estimate from the 107.3 eV that Ozaki et al., 2016 give for Si 2p, which we take for the doublet's centre); Ru 3d5/2 at 280 eV from the Fermi level in ruthenium (as given by the X-Ray Data Booklet).", "known_errors": "Our lab check was on faces of metals, clean and with atoms or small molecules. r²SCAN missed 19 measured shifts of the substrate's own top atoms by 0.07 eV on average, or 20% of their mean size (RPBE by 0.06 eV and PBEsol by 0.06 eV), and by 0.1 at most, and had the right sign in 15 of the 15 of 0.2 eV or more. It missed 34 binding energies by 0.20 eV on average, or 0.05% (RPBE by 0.26 eV and PBEsol by 0.27 eV), and by 0.7 at most. In a change of those from one species or surface to another it missed by 0.29 eV, or 23% of the changes' mean size. That met our own marks. It had no case like this one, with such a species on this sort of substrate, so these values' errors may be larger. On the molecules by which we chose the PAW files, r²SCAN's shifts differed on average from those of all-electron PySCF, whose whole core relaxes, by 0.18 eV for Si (7%; 6 molecules; 0.11 eV in the final-state part alone) and 0.34 eV for Ru (5%; 3 molecules; 0.07 eV in the final-state part alone). In tests on Al, Cu or Ru, a line moved by 0.02 eV on average and 0.07 at most with the holes twice as far apart, at the same coverage (6 holes, in PBEsol); by 0.01 eV on average and 0.02 at most with a finer k-mesh (6 holes, in PBEsol); by 0.04 eV on average and 0.14 at most with a cutoff of 600 eV and exact projectors (6 holes, in r²SCAN). At the top of a tall species the holes' distance moved one by 0.11 eV. No thicker slab of a metal was tested. No shift of a surface species from a free molecule was checked against measurements, and such a one also has the error of the face's vacuum level. The lines are for this coverage, and include the field of the species in the other cells. In three PBEsol tests outside metals, a quarter of the coverage moved a line by 0.14 to 0.37 eV, or 14 to 27% of the species' change to the vacuum level. A line also depends on its structure: bonds 0.02 Å shorter moved one molecule's Hf 4f by 0.22 eV.", "substrate": {"about": "Its own lines are of a hole in a supercell of 96 atoms of the bulk crystal, at the slab's calculated lattice. The scales' crystals have lattices of their own, so even a pure metal's line can differ a little from the one that sets its scale.", "binding_energy_eV": {"Ru 3d5/2": {"r²SCAN": 279.99, "RPBE": 280.0, "PBEsol": 279.99}}, "clean_face's_work_function_eV": {"r²SCAN": 5.05, "RPBE": 4.87, "PBEsol": 5.17}, "work_function_with_the_species_in_r²SCAN_eV": 4.94}, "lines": [{"line": "Si 2p3/2", "atom": "Si1", "which_is": "Si in SiH, bonded to H, and to 3 Ru of the surface", "atoms_like_it_with_itself": 1, "bond_lengths_ang": {"H": [1.49], "surface Ru": [2.34, 2.35, 2.37]}, "height_over_the_clean_face's_outermost_heavy_atom_ang": 1.8, "binding_energy_eV": {"r²SCAN": 98.82, "RPBE": 98.9, "PBEsol": 99.0}, "shifts": [{"from": "free SiH4's Si bonded to 4 H", "eV": {"r²SCAN": -3.23, "RPBE": -3.33, "PBEsol": -2.92}, "initial-state_part_in_r²SCAN_eV": 0.89, "final-state_part_in_r²SCAN_eV": -4.12}], "in_r²SCAN": {"bader_charge_without_and_with_the_hole_e": [1.24, 0.18], "species'_gain_of_bader_electrons_with_the_hole": 1.72, "correction_for_the_hole's_images_already_included_eV": 0.0}}, {"line": "Ru 3d5/2", "atom": "Ru2", "which_is": "surface Ru bonded to H and 9 Ru, and to Si of the species", "atoms_like_it_with_itself": 2, "bond_lengths_ang": {"H": [1.8], "Ru": "2.64 to 2.84", "species Si": [2.37]}, "height_over_the_clean_face's_outermost_heavy_atom_ang": 0.1, "binding_energy_eV": {"r²SCAN": 279.63, "RPBE": 279.64, "PBEsol": 279.62}, "shifts": [{"from": "the substrate's own line", "eV": {"r²SCAN": -0.36, "RPBE": -0.36, "PBEsol": -0.37}, "initial-state_part_in_r²SCAN_eV": -0.36, "final-state_part_in_r²SCAN_eV": 0.0}], "in_r²SCAN": {"bader_charge_without_and_with_the_hole_e": [-0.19, -0.46], "correction_for_the_hole's_images_already_included_eV": 0.0}}, {"line": "Ru 3d5/2", "atom": "Ru3", "which_is": "surface Ru bonded to H and 9 Ru", "atoms_like_it_with_itself": 4, "bond_lengths_ang": {"H": [1.88], "Ru": "2.58 to 2.75"}, "height_over_the_clean_face's_outermost_heavy_atom_ang": 0.0, "binding_energy_eV": {"r²SCAN": 279.67, "RPBE": 279.67, "PBEsol": 279.67}, "shifts": [{"from": "the substrate's own line", "eV": {"r²SCAN": -0.33, "RPBE": -0.33, "PBEsol": -0.32}, "initial-state_part_in_r²SCAN_eV": -0.26, "final-state_part_in_r²SCAN_eV": -0.07}], "in_r²SCAN": {"bader_charge_without_and_with_the_hole_e": [0.01, -0.28], "correction_for_the_hole's_images_already_included_eV": 0.0}}, {"line": "Ru 3d5/2", "atom": "Ru4", "which_is": "surface Ru bonded to 9 Ru, and to Si of the species", "atoms_like_it_with_itself": 1, "bond_lengths_ang": {"Ru": "2.59 to 2.84", "species Si": [2.35]}, "height_over_the_clean_face's_outermost_heavy_atom_ang": 0.0, "binding_energy_eV": {"r²SCAN": 279.59, "RPBE": 279.59, "PBEsol": 279.59}, "shifts": [{"from": "the substrate's own line", "eV": {"r²SCAN": -0.41, "RPBE": -0.4, "PBEsol": -0.4}, "initial-state_part_in_r²SCAN_eV": -0.4, "final-state_part_in_r²SCAN_eV": -0.01}], "in_r²SCAN": {"bader_charge_without_and_with_the_hole_e": [-0.26, -0.53], "correction_for_the_hole's_images_already_included_eV": 0.0}}], "agreement_of_the_functionals": {"shifts_whose_sign_they_agree_on": 4, "shifts_whose_sign_they_disagree_on": 0, "their_mean_span": "0.11 eV, or 10% of the shifts' mean size"}, "clean_face's_top_atoms'_binding_energies_in_r²SCAN_eV": ["Ru bonded to 9 Ru, 0.0 Å deep: 279.65", "Ru bonded to 12 Ru, 2.0 Å deep: 280.16"], "structure": {"about": "In Å, with z along the outward normal. The atoms with lines are numbered, and the rest of the species and the slab's nearest atoms follow.", "cell_ang": [[10.788, 0.0, 0.0], [-5.394, 9.343, 0.0], [0.0, 0.0, 20.0]], "atoms": ["Si1 0.00 0.00 0.00", "Ru2 -1.43 -0.87 -1.67", "Ru3 -4.12 -0.84 -1.74", "Ru4 -0.03 1.60 -1.72", "H -0.04 0.01 1.49", "H -2.74 -0.18 -0.65", "Ru 1.36 -0.86 -1.69", "Ru -5.43 -0.05 -3.82", "Ru 1.32 2.28 -3.82", "Ru -4.08 -2.39 -3.82", "Ru -1.39 2.28 -3.82", "Ru -2.74 -0.05 -3.81", "Ru 1.30 3.84 -1.77", "Ru -1.39 3.83 -1.77", "Ru -6.75 -0.82 -1.75", "Ru -1.38 -2.39 -3.83", "Ru -2.74 -3.17 -1.77", "Ru -5.43 -3.17 -1.77", "Ru -0.04 -0.05 -3.82", "Ru 2.67 1.53 -1.76", "Ru -5.45 1.51 -1.76", "Ru -0.05 -3.19 -1.77", "Ru -2.75 1.54 -1.74", "H 2.62 -1.57 -0.64"]}, "run_times": ["the ground state of a slab in VASP, in PBEsol and then RPBE and then r²SCAN (68 atoms): 1,295 s on 16 vCPUs (AMD EPYC).", "a core hole of a slab in VASP, in PBEsol and then RPBE and then r²SCAN, 4 runs (68 atoms): 1,131 to 1,723 s each on 16 vCPUs (AMD EPYC, Intel Xeon)."]}